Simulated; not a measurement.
{"fragment": "N(CH3)2", "formula": "C2H6N", "face": "Mo₅Si₃(110)", "about": "Part of a network of reactions for the thermal atomic layer deposition of Mo5Si3 on itself. The slab was cut from the crystal at rev-vdW-DF2's lattice (a = 9.661, c = 4.905 Å), and is 6.8 Å thick, with its lowest 39% of atoms held and Si outermost. In rev-vdW-DF2 it had the lowest surface energy of 18 endings of 3 low-index faces that aren't polar, each in its smallest cell, at chemical potentials midway between those of the film's equilibria with its two neighbouring solids. In rev-vdW-DF2's tests of this slab with Cl, CO and an adatom, a finer k-mesh than the energies' moved an energy of adsorption by up to 0.01 eV (0.7%), a wider cell (where the site was the same) by 0.010 eV (0.5%), and more held layers by 0.11 eV (5.8%), where the percentages are of those energies' mean size.", "method": "Plane-wave PAW DFT. rev-vdW-DF2 made the structures and vibrations, from starts that learned potentials proposed, and r²SCAN+rVV10, optB88-vdW and RPBE are single points on those structures. optB88-vdW is close kin to rev-vdW-DF2, so their agreement shows little, and RPBE has no dispersion, so it binds large fragments too weakly. A star marks what is adsorbed. Each fragment is alone in its cell on a clean face, where a film that grows is crowded and rough. Energies are electronic, with no zero-point energy unless they say so. The slab is Mo30Si24, with its lowest 21 atoms held, in a cell of 1.01 nm² by 22.5 Å, with a dipole correction. Its k-mesh is 2×2 shifted for structures and 3×3 for energies, which are extrapolated from a Gaussian smearing of 0.2 eV. Each energy had a search for lower electronic states. rev-vdW-DF2's also tested for a magnet, and the other methods have spin only where it found one. Free molecules and solids were relaxed in rev-vdW-DF2 too, in cells and meshes of their own, and each method has one cutoff for them and the slab. Atoms count as bonded within 1.22 times the sum of their covalent radii plus 0.1 Å, and hollows of different stacking aren't told apart. Wavenumbers are with the slab held still, so by the reduced mass the stretch of a bond to one of its atoms is too low, by up to about half where that atom is much the lighter.", "search": "The learned potential PET-MAD relaxed 112 starts, which were made by docking it at random sites. It then tried 64 changes to the lowest. Another learned potential relaxed 144 more starts. DFT relaxed 2 of the proposed structures.", "known_errors": ["Against 9 binding energies of H, O and small molecules on Ru, Rh and Ir, derived from measurements, the mean absolute error was 0.33 eV (29% of the mean size) in rev-vdW-DF2, 0.49 (43%) in r²SCAN+rVV10, 0.33 (29%) in optB88-vdW and 0.29 (25%) in RPBE. In rev-vdW-DF2, all of them were too strong. RPBE's error is mostly that of NH₃ and two alkanes, which it binds too weakly or not at all. In rev-vdW-DF2, 7 differences between them of over 0.2 eV (0.61 on average) were 25% off, and 100% had the right sign. So rev-vdW-DF2 missed our pass mark (0.2 eV and 25%, with differences under 50% off and 85% right in sign). Trends between faces are barely tested. No measured case had a halogen, a precursor or a large ligand, or was on Mo or a compound.", "A random 75 early fragments were searched again, about three times as hard and from another seed. In rev-vdW-DF2 that found a state over 0.1 eV lower (3% of a mean formation energy) in 6 of them, by at most 0.8 eV. The larger ones among them had had about 50 to 65 starts on PET-MAD, where later ones have 112."], "first_starts_that_became_something_else_on_PET-MAD": {"CH3NCH2* + H*": 7}, "formation_energy_eV": {"reaction": "2 CH4(g) + NH3(g) → N(CH3)2* + 2.5 H2(g)", "rev-vdW-DF2": 0.56, "r²SCAN+rVV10": 0.76, "optB88-vdW": 0.48, "RPBE": 1.82, "range": "1.34 eV, 148% of their mean size (0.28 eV without RPBE)", "signs": "agree"}, "in_rev-vdW-DF2": {"bonded": "N to 2 Mo", "bonds_to_the_slab_Å": {"N5–Mo(s)": [2.18, 2.19]}, "own_bonds_Å": {"C1–H2": 1.1, "C1–H3": 1.1, "C1–H4": 1.1, "C1–N5": 1.48, "N5–C6": 1.48, "C6–H7": 1.1, "C6–H8": 1.1, "C6–H9": 1.1}, "bader_charge_e": -0.44, "bader_charges_e": {"C1": 0.3, "H2": 0.01, "H3": 0.01, "H4": 0.0, "N5": -1.07, "C6": 0.3, "H7": 0.0, "H8": 0.01, "H9": 0.01}, "work_function_eV": {"clean": 4.92, "with_it": 4.4}, "d_band_centre_of_the_bonded_atoms_when_clean_eV": -0.32, "largest_move_of_a_slab_atom_Å": 0.2, "wavenumbers_cm-1": "125 130 138 202 255 301 320 441 529 909 986 1059 1082 1109 1171 1377 1401 1407 1417 1422 1434 2887 2891 2949 2950 2975 2977", "poses_and_their_eV_above_it_on_the_structures_mesh": [["N to 2 Mo", 0.0], ["N to 2 Si", 0.49]], "structure_Å": "C1 0.00 0.00 1.84; H2 0.63 0.65 2.48; H3 -0.59 -0.68 2.49; H4 -0.70 0.64 1.30; N5 0.86 -0.79 0.93; C6 1.71 -1.59 1.84; H7 2.42 -2.23 1.30; H8 2.30 -0.91 2.49; H9 1.09 -2.23 2.48; Mo(s) 1.75 0.16 -0.82; Mo(s) -0.03 -1.75 -0.82"}, "run_times": ["a search for a fragment's poses with the learned potential PET-MAD (63 atoms): 696 s on 16 vCPUs (Intel Xeon).", "relaxations with a learned potential, and not DFT (63 atoms): 14 s on one shared H100.", "rev-vdW-DF2 relaxation of a slab, 3 runs (54 to 63 atoms): 20 to 99 s each on 16 vCPUs (AMD EPYC).", "rev-vdW-DF2 single point on a slab, with a search for lower electronic states, 3 runs (54 to 63 atoms): 14 to 310 s each on 16 vCPUs (AMD EPYC, Intel Xeon).", "r²SCAN+rVV10 single point on a slab, with a search for lower electronic states, 2 runs (54 to 63 atoms): 105 to 181 s each on 16 vCPUs (Intel Xeon).", "optB88-vdW single point on a slab, with a search for lower electronic states, 2 runs (54 to 63 atoms): 19 to 33 s each on 16 vCPUs (AMD EPYC).", "RPBE single point on a slab, with a search for lower electronic states, 2 runs (54 to 63 atoms): 16 to 47 s each on 16 vCPUs (AMD EPYC, Intel Xeon).", "rev-vdW-DF2 force constants of an adsorbate by finite differences in the DFT code, 2 runs (63 atoms): 228 to 316 s each on 16 vCPUs (AMD EPYC)."]}